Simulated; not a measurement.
{"formula": "SrAgMgF6", "space_group": "P4_2nm", "property": "magnetic ground state among collinear orders", "method": {"name": "r²SCAN", "program": "dft", "known_error": "On insulators without a U in our tests, it told rightly whether a magnet has a net moment or is an antiferromagnet in 124 of 135, missed measured ordered moments by 0.4 μB on average, and gave an order to 9 of 22 that really have none. Its competing phases and elements may have used any of our builds. Put on one zero, their energies agreed within 0.13 meV per atom in nine of ten, but about one magnetic run in fifty ended in another state."}, "notes": ["The moments are spins alone, and a site's is that within a sphere whose radius is about 0.4 of its atom's shortest bond.", "A label such as F2 counts that element's sites, in the structure's order."], "caution": "Some of these results are doubtful; see the notes after them.", "structure": {"cell": {"a": 5.027, "c": 10.463}, "sites": [["Ag", "2a", 0, 0, 0], ["Sr", "2a", 0, 0, 0.3261], ["Mg", "2a", 0, 0, 0.6641], ["F", "4c", 0.1748, 0.1748, 0.8108], ["F", "4c", 0.204, 0.204, 0.5163], ["F", "4c", 0.2255, 0.2255, 0.154]], "relaxed_in": "r²SCAN", "starting_structure": "a calculated one from the Alexandria database"}, "values": {"magnetic_order": "antiferromagnetic", "kind_of_order_is_decided_in_this_method": true, "net_moment_μB_per_formula_unit": 0.0, "site_moments_μB": {"Ag": [0.59, -0.59], "F2": [0.11, -0.11], "F3": [0.04, -0.04]}, "list_of_orders": [{"order": "the ground state's order (spins opposed in half of the Ag–Ag pairs at 5.03 Å and half at 6.32 Å)", "energy_meV_per_magnetic_atom": -3.5}, {"order": "parallel spins", "energy_meV_per_magnetic_atom": 0}, {"order": "spins opposed in all of the Ag–Ag pairs at 5.03 Å and half at 6.32 Å", "energy_meV_per_magnetic_atom": 0.1}, {"order": "spins opposed in none of the Ag–Ag pairs at 5.03 Å and half at 6.32 Å", "energy_meV_per_magnetic_atom": 0.1}]}, "ground_state": {"method": "r²SCAN", "program": "dft", "energy_above_hull_meV_per_atom": 119}, "notes_on_the_results": {"notes": ["By their coarse meshes of k-points, the list's energies can be several meV off.", "Spins are opposed in half of the Ag–Ag pairs at 5.03 Å and in half at 6.32 Å. The spins form (100) layers 2.5 Å apart, two up and two down.", "This is the lowest state found from eight collinear starts. The list's distances and energies, per Ag, are from rougher runs with fewer k-points, on the structure relaxed from parallel spins. With the full k-points, and relaxed only where that promised a gain, this state lies 3.5 meV per Ag below parallel spins. Relaxing this order promised next to no gain, so its structure is the one to which the parallel start relaxed. The list leaves out further states, from +0.2 up.", "Without a U, the gap in r²SCAN of a compound with moments on an open d shell can be several times too narrow."]}}